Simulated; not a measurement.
{"formula": "Mo3Ir5", "space_group": "Amm2", "property": "relaxed structure and formation energy", "method": {"name": "r²SCAN", "program": "dft", "known_error": "On alloys and other crystals with few anions or none in our tests, it missed measured formation enthalpies by 0.05 eV per atom and volumes by 1.5% on average. Its competing phases and elements may have used one too. Put on one zero, their energies agreed within 0.13 meV per atom in nine of ten, but about one magnetic run in fifty ended in another state."}, "notes": ["A learned potential took the relaxation's first steps, and DFT finished it. No distortion of lower symmetry was looked for, except any that an order of spins or orbitals brings, so the crystal may be unstable against one.", "The values with spin–orbit coupling rest on a further run, with no atom moved. All the others leave it out.", "The hull is built from a list of measured and predicted phases of these elements, in the same method. Most of those were relaxed by a learned potential and then loosely by DFT, which in a few left the potential's cell as it was.", "In our tests the cohesive energies of 22 transition metals missed by 0.4 eV per atom on average, and a compound carries its elements' errors in proportion.", "The states at the Fermi level are averaged over about 0.1 eV.", "A label such as Mo1 counts that element's sites, in the structure's order.", "The formation energy is relative to bcc Mo and fcc Ir.", "Our list of phases has no other structure of this formula, so none was compared."], "structure": {"cell": {"a": 4.4, "b": 5.498, "c": 9.62}, "sites": [["Mo", "2a", 0, 0, 0], ["Mo", "2a", 0, 0, 0.4964], ["Mo", "2b", 0.5, 0, 0.6659], ["Ir", "2b", 0.5, 0, 0.1656], ["Ir", "4d", 0, 0.2468, 0.2449], ["Ir", "4e", 0.5, 0.2475, 0.914]], "relaxed_in": "r²SCAN", "before_relaxation": {"source": "a calculated one, made by putting other elements into a structure from the Materials Project or the Crystallography Open Database and relaxing it with the learned potential PET-OMat", "space_group": "Amm2", "cell": {"a": 4.417, "b": 5.537, "c": 9.67}, "sites": [["Mo", "2a", 0, 0, 0], ["Mo", "2a", 0, 0, 0.4973], ["Mo", "2b", 0.5, 0, 0.6673], ["Ir", "2b", 0.5, 0, 0.1651], ["Ir", "4d", 0, 0.2488, 0.2448], ["Ir", "4e", 0.5, 0.2492, 0.9158]]}}, "values": {"formation_energy_eV_per_atom": -0.353, "energy_above_hull_meV_per_atom": 3, "cohesive_energy_eV_per_atom": 6.92, "band_gap_eV": 0.0, "states_at_fermi_level_per_eV_per_atom": 0.62, "unenhanced_sommerfeld_coefficient_mJ_per_K2_per_mol_of_atoms": 1.45, "density_g_per_cm3": 17.82, "volume_Å3_per_atom": 14.55, "magnetic_order": "none", "formation_energy_with_spin_orbit_eV_per_atom": -0.353, "band_gap_with_spin_orbit_eV": 0.0, "states_at_fermi_level_with_spin_orbit_per_eV_per_atom": 0.59, "dimensions_of_bonding": 3, "is_polar": true, "nearest_neighbours_Å": {"Ir–Ir": 2.7, "Mo–Ir": 2.71}, "neighbours": {"Mo1": "10 Ir (8 at 2.72 and 2 at 2.82 Å) and 2 Mo at 2.75 Å [anticuboctahedron]", "Mo2": "8 Ir (4 at 2.72 and 4 at 2.77 Å) and 4 Mo (2 at 2.74 and 2 at 2.75 Å) [anticuboctahedron]", "Mo3": "10 Ir (4 at 2.71, 4 at 2.75 and 2 at 2.79 Å) and 2 Mo at 2.74 Å [anticuboctahedron]", "Ir1": "8 Ir (4 at 2.70, 2 at 2.76 and 2 at 2.78 Å) and 4 Mo (2 at 2.72 and 2 at 2.75 Å) [anticuboctahedron]", "Ir2": "6 Ir at 2.70 to 2.78 Å and 6 Mo at 2.71 to 2.82 Å [anticuboctahedron]", "Ir3": "6 Mo (4 at 2.72, 1 at 2.75 and 1 at 2.79 Å) and 6 Ir at 2.72 to 2.78 Å [anticuboctahedron]"}, "lowest_mixture_of_other_formulas": [{"formula": "MoIr2", "space_group": "Pnma", "share_of_atoms": 0.75, "formation_energy_eV_per_atom": -0.361, "structure_is_from": "Alexandria"}, {"formula": "MoIr", "space_group": "Pmma", "share_of_atoms": 0.25, "formation_energy_eV_per_atom": -0.34, "structure_is_from": "the Materials Project"}], "energy_above_that_mixture_meV_per_atom": 3}, "notes_on_the_results": {"notes": ["No lower state came from starting with parallel or opposed spins."]}, "run_times": {"relaxation_and_ground_state": ["The learned potential PET-MAD, first guess at the structure, which DFT may not use (8 atoms): 11 s on 4 vCPUs (AMD EPYC).", "r²SCAN single point, 10 runs: from 14 s (8 atoms, 80 k-points, spin-polarised) to 3.1 min (16 atoms, 128 k-points, spin-polarised, light settings) on 4 vCPUs, summing to 11 min.", "r²SCAN single point (8 atoms, 256 k-points, spin-polarised, light settings): 3 s on one H100 GPU.", "r²SCAN relaxation (8 atoms, 336 k-points, 6 steps): 30 s on 4 vCPUs (Intel Xeon).", "r²SCAN relaxation (8 atoms, 768 k-points, 6 steps): 23 s on 16 vCPUs (Intel Xeon).", "r²SCAN single point with band energies (8 atoms, 360 k-points, bands at 311 k-points): 35 s on 4 vCPUs (AMD EPYC 9R45).", "r²SCAN single point with density of states (8 atoms, 189 k-points, 1,512-point k-mesh for the density of states): 30 s on 4 vCPUs (Intel Xeon 6975P-C).", "r²SCAN+SOC single point with density of states (8 atoms, 189 k-points, 1,512-point k-mesh for the density of states): 78 s on 4 vCPUs (AMD EPYC 9R45).", "Together these used 62 vCPU-minutes and 3 s of an H100."]}}